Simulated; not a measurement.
{"formula": "MgTe2O5", "space_group": "Pbcn", "property": "point defect", "of": {"defect": "Al on Mg's site"}, "method": {"name": "HSE06 supercell at one k-point, with the atoms held where r²SCAN left them after a search in PBEsol, and corrected for its size", "program": "VASP 6.6.1, with our DFT code for the band gap and the permittivities, and pydefect 0.10.1 for the correction"}, "notes": ["Charges from +1 to −1 were calculated, in a supercell of 128 atoms whose images lie 12.9 Å apart. There, at one mean-value k-point, away from Γ, VASP relaxed eleven defect structures with PBEsol, and then, with r²SCAN, the best at each charge that the defect held. A relaxation stops, often at its first step in the second functional, once it is predicted to gain under 4 meV more in the first or 8 meV in the second, and that gain is counted. One that runs out of steps may have up to 50 meV left. The size correction (after Kumagai and Oba) uses a static permittivity of 8 to 21 by axis.", "Only the nearest neighbours are listed, so longer bonds may be left out.", "The remaining notes are on the crystal's structure and ground state.", "The gap in r²SCAN is typically 20 to 30% too narrow, by our tests."], "caution": "Some of these results are doubtful; see the notes after them.", "structure": {"cell": {"a": 7.291, "b": 10.697, "c": 5.988}, "sites": [["Mg", "4c", 0, 0.0574, 0.25], ["Te", "8d", 0.1347, 0.3455, 0.009], ["O", "4c", 0, 0.4372, 0.25], ["O", "8d", 0.1485, 0.066, 0.5504], ["O", "8d", 0.1897, 0.2051, 0.1832]], "relaxed_in": "r²SCAN", "starting_structure": "a measured one from the Crystallography Open Database"}, "values": {"host_band_gap_eV": 3.37, "stable_charges": null, "transition_levels": [{"charges": "+1/-1", "above_valence_band_eV": null, "below_conduction_band_eV": null}]}, "ground_state": {"method": "r²SCAN", "program": "our DFT code", "energy_above_hull_meV_per_atom": 10, "magnetic_order": "none"}, "notes_on_the_results": {"notes": ["VASP then ran HSE06 on three of the defect's structures and on the perfect cell, with the atoms held. Those are the states that were stable in r²SCAN or might become so, and the hybrid hasn't tested any other charge. The valence-band top is the perfect cell's highest level, moved by r²SCAN's step from its k-point to the true top, and the gap of 3.4 eV is HSE06's by our DFT code. These values leave out spin–orbit coupling, which narrows the ground state's gap by 0.05 eV.", "As the Fermi level rises through the gap, the defect's charge seems to go from +1 to −1. (+1/−1) isn't settled: at a charge of 0, the study in r²SCAN, with self-interaction taken out, traps its electron, and the hybrid binds it less than that study does, and by under 0.6 eV if at all, on a structure from that study. Whatever that state's energy, the charges +1 and −1 cross 2.71 eV above the valence-band top and 0.66 eV below the conduction-band bottom, so the donor level is at least that deep. The charge of −1 may not be stable at all, since the state at a charge of 0 may lie lower.", "Counting from the valence-band top, the study from r²SCAN's energies, in the same gap, has (+1/0) at 2.31 eV; (0/−1) unsettled at 2.85 eV. That study's energy at a charge of 0 isn't plain r²SCAN's, whose self-interaction tends to spread a carrier. The trapped electron's energy is taken from its orbital, as calculated in the same structure without that carrier. Not all of that study's levels are settled.", "At a charge of +1, it has 6 O at 1.95 Å, where Mg had 6 O at 2.08 to 2.14 Å. At a charge of −1, it has 6 O at 1.92 to 1.97 Å, where Mg had 6 O at 2.08 to 2.14 Å.", "With self-interaction taken out, the study in r²SCAN traps an electron 1.06 eV from the conduction-band bottom, at a charge of 0. Methods can differ by half an eV or more on such a carrier, even on one structure.", "At a charge of −1 the extra electrons spread widely from each of the search's usual starting structures that settled in PBEsol, whose conduction band lies too low. So four distorted starting structures were relaxed again at a k-point where that band lies 0.18 eV higher. The lowest structure that kept those electrons localised was relaxed in r²SCAN at the usual k-point, and kept them there too.", "These further numbers aren't settled. A state at a charge of 0 isn't counted, since a carrier is bound less than in r²SCAN with its self-interaction taken out. If it is counted, then by HSE06's own states, at +1, 0 and −1, the metastable (+1/0) lies 0.47 eV below the conduction-band bottom.", "HSE06 often makes so wide a gap too narrow, by a few tenths of an eV or, in the widest, by over 2 eV, so levels may lie further from one edge or both than is given, and one just inside the true gap may be missed."], "on_the_method": {"known_error": "Twenty donors' levels were 0.13 eV from measured ones on average, but the eight deeper than 0.1 eV were 0.3 off and the worst 1.2."}}, "run_times": {"this_property": ["Our DFT code, r²SCAN single point (32 atoms, 24 k-points): 17 s on 4 vCPUs (AMD EPYC).", "Our DFT code, HSE06 single point with band energies (32 atoms, 24 k-points, bands at 1 k-point): 3.0 min on 16 vCPUs (AMD EPYC).", "Our DFT code, r²SCAN single point with band energies (32 atoms, 54 k-points, bands at 4 k-points): 11 s on 16 vCPUs (AMD EPYC).", "Our DFT code, r²SCAN DFPT Γ-point phonons, permittivity and Born charges with their ground state (32 atoms, 36 k-points, further k-points of its own for the field's response): 3.0 min on 16 vCPUs (Intel Xeon).", "pydefect, finite-size charge corrections, 21 runs: 2 to 4 s each on 4 vCPUs, summing to 60 s.", "Its runs, timed or not, include those on the perfect crystal, and the semilocal search for the defect's structures."]}}